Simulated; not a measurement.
{"formula": "SrLa7", "space_group": "Fm-3m", "property": "electric field gradients and quadrupole couplings", "method": {"name": "r²SCAN", "program": "dft", "known_error": "In our tests on 74 crystals, 83 quadrupole couplings of various elements lay typically 10% from the measured ones, and within 25% four times in five, though small ones can be far off."}, "notes": ["The gradients are for atoms at rest. Vzz is the tensor's principal value of largest size. A coupling is the size of eQVzz/h, for the isotope's tabulated quadrupole moment Q (Stone, IAEA, INDC(NDS)-0833, 2021). A site's number counts its element's sites in the structure's order."], "caution": "Some of these results are doubtful; see the notes after them.", "structure": {"cell": {"a": 10.746}, "sites": [["La", "4a", 0, 0, 0], ["La", "24d", 0, 0.25, 0.25], ["Sr", "4b", 0.5, 0.5, 0.5]], "relaxed_in": "r²SCAN", "starting_structure": "a guess, made by putting other elements into a known structure and scaling its cell"}, "values": {"sites": {"La1": {"Vzz_1e21_V_per_m2": 0.0}, "La2": {"Vzz_1e21_V_per_m2": 0.23, "asymmetry": 0.21, "Vzz_axis": "along ⟨110⟩ (towards a neighbouring Sr)", "isotope": "139La", "quadrupole_coupling_size_MHz": 1.15, "highest_NQR_line_MHz": 0.245}, "Sr": {"Vzz_1e21_V_per_m2": 0.0}}}, "ground_state": {"method": "r²SCAN", "program": "dft", "energy_above_hull_meV_per_atom": 77, "magnetic_order": "none"}, "notes_on_the_results": {"notes": ["At La2, a coarser mesh of k-points changes the gradient by 19%."]}, "run_times": {"this_property": ["r²SCAN single point with electric field gradients, 2 runs (8 atoms): 14 s (9×9×9 k-mesh) and 19 s (11×11×11 k-mesh) on 4 vCPUs (AMD EPYC)."]}}